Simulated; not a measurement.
{"material": "amorphous Ge₅₀Sn₁₀Te₂₃S₁₇", "family": "infrared chalcogenide glasses", "design": {"base": "Ge", "second": "Te", "second_percent": 23, "third": "Sn", "third_percent": 10, "fourth": "S", "fourth_percent": 17}, "nominal_atomic_percent": {"Ge": 50.0, "S": 17.0, "Sn": 10.0, "Te": 23.0}, "method": "One cell of this glass, which learned potentials quenched from the melt and DFT then relaxed. One cell's values scatter about the glass's. The melts were cooled under a load, which was chosen to bring six trial glasses near their measured densities. So fast a quench leaves more disorder than a real glass has, and the composition may really crystallise or unmix. VASP then calculated the cells in r²SCAN+rVV10 at one k-point, without spin. A cell counts as relaxed if no force is over 0.15 eV/Å. A learned potential proposes how the ions follow a strain or a field, and directions in which it slides are pinned. That can leave one cell's modulus a fifth too high. The moduli are Voigt's averages, an upper bound. Neighbours are counted within 0.4 Å of the sum of their covalent radii but not across four-membered rings, and their means are over the atoms. The mean bond length averages each kind of bond's median. The formation energy is from the elements' crystals and molecules, whose runs had their own cutoff and k-meshes, with no correction. The electrons' responses are plain r²SCAN's. The spectrum is of independent electrons on a finer mesh, with the empty bands raised by HSE06's shift. Tauc's line is fitted where α is 100,000 to 400,000 per cm. The index is at 1550 nm, from that spectrum alone. The index leaves out the defects' absorption, below the Tauc gap or under 0.25 eV in r²SCAN. A nearly gapless cell's index can be a fifth from the others'.", "check_against_measurements": {"summary": "Against measurements on chalcogenide films and glasses, this method's mean error, and its root-mean-square error in a change, were: density 3% low and 4% (32 cases, and 1 with no value); Young's modulus 14% low and 20% (32 cases); index 7% high and 11% (18 cases); dielectric constant κ 4% high and 24% (8 cases, and 2 with no value); Tauc gap 22% low and 29% (27 cases). Over amorphous materials of all sorts, they were 1% high and 2% for 50 bond lengths, and 1% high and 13% for 53 coordination numbers. Between like materials the Tauc gap did no better than predicting no change. There were too few cases to judge dielectric constant κ. No formation energy or thermal conductivity was compared.", "properties": {"density": {"bar": "met", "least_change_taken_as_resolved": "10%"}, "Young's modulus": {"bar": "missed, with an error in a change of 20%, against a bar of 13% and 44% for predicting no change", "least_change_taken_as_resolved": "22%"}, "refractive index": {"bar": "missed, with an error in a change of 11%, against a bar of 3.5% and 22% for predicting no change", "least_change_taken_as_resolved": "13%"}, "mean bond length": {"bar": "missed, with an error in a change of 2.7% among films, against a bar of 2% and 22% for predicting no change", "least_change_taken_as_resolved": "4%"}, "mean coordination number": {"bar": "missed, with an error in a change of 13% (15% among films), against a bar of 10% and 69% for predicting no change", "least_change_taken_as_resolved": "17%"}}, "failed": {"Tauc gap, between like materials": "an error in a change of 29%, against a bar of 9% and 24% for predicting no change"}}, "atoms_in_the_cell": {"Ge": 50, "S": 17, "Sn": 10, "Te": 23}, "density_g_per_cm3": 5.097, "youngs_modulus_gpa": 35.809, "mean_coordination": 3.24, "mean_bond_length_angstrom": 2.591, "formation_energy_ev_per_atom": -0.023, "bulk_modulus_gpa": 26.755, "shear_modulus_gpa": 14.022, "failures": [], "structure_from_the_learned_potential": {"cubic_cell_side_angstrom": 13.953, "positions_angstrom": {"Ge": [[7.85, 5.167, 6.553], [6.273, 13.378, 2.73], [1.85, 12.167, 12.914], [5.118, 11.45, 3.817], [11.279, 8.41, 6.231], [6.441, 3.962, 11.234], [10.019, 2.485, 6.946], [1.021, 8.049, 1.599], [7.885, 13.111, 12.805], [0.252, 7.217, 8.417], [10.461, 3.016, 4.535], [0.86, 9.072, 6.968], [8.717, 6.285, 2.452], [6.242, 6.931, 2.897], [4.148, 11.264, 12.794], [2.092, 9.652, 10.484], [3.218, 5.746, 5.861], [9.379, 11.777, 11.338], [8.136, 12.668, 1.262], [4.582, 2.986, 12.52], [10.044, 13.881, 2.161], [8.591, 8.61, 13.386], [8.83, 9.334, 10.987], [7.486, 8.568, 8.878], [1.792, 13.885, 11.106], [13.345, 4.472, 1.594], [6.222, 9.468, 2.643], [8.153, 10.239, 1.308], [4.845, 0.212, 0.917], [7.675, 2.326, 9.782], [8.562, 12.072, 5.14], [4.594, 3.065, 7.725], [11.752, 7.358, 8.659], [8.866, 4.132, 1.234], [7.892, 4.981, 12.976], [4.791, 4.725, 1.781], [11.149, 8.452, 10.806], [13.724, 11.077, 13.945], [7.157, 1.38, 4.004], [4.073, 0.797, 11.403], [9.081, 2.129, 2.716], [11.424, 3.895, 12.241], [11.765, 11.955, 12.334], [2.804, 13.549, 6.852], [12.124, 7.62, 12.975], [10.451, 7.613, 0.992], [3.544, 6.077, 8.585], [2.489, 13.515, 0.938], [9.338, 4.793, 9.539], [5.489, 13.257, 12.731]], "S": [[6.877, 7.005, 13.645], [11.111, 3.936, 0.626], [9.477, 13.057, 9.434], [1.443, 13.024, 5.129], [9.714, 5.756, 11.785], [2.112, 10.526, 8.242], [8.873, 6.746, 8.156], [13.018, 10.09, 6.174], [11.701, 0.096, 0.72], [12.435, 13.942, 11.32], [0.144, 8.83, 13.332], [5.809, 3.13, 4.31], [1.942, 7.244, 10.009], [2.91, 1.929, 6.464], [5.442, 2.402, 0.643], [3.075, 3.939, 9.317], [11.531, 5.053, 8.773]], "Sn": [[11.581, 12.121, 7.91], [3.552, 1.969, 3.926], [2.545, 11.993, 3.157], [0.145, 1.892, 12.002], [4.588, 9.191, 7.316], [0.811, 12.958, 8.717], [10.636, 1.381, 10.06], [4.476, 7.501, 12.463], [13.414, 0.293, 2.634], [13.879, 3.554, 8.909]], "Te": [[3.123, 4.952, 13.409], [9.921, 5.625, 4.741], [0.21, 10.441, 2.685], [11.034, 12.891, 4.402], [12.834, 6.854, 2.72], [2.622, 8.363, 5.109], [5.383, 0.818, 9.177], [13.001, 2.975, 3.92], [4.836, 10.088, 10.565], [9.358, 10.214, 7.166], [13.514, 5.528, 12.326], [10.481, 9.801, 2.417], [0.455, 5.334, 6.613], [6.153, 7.031, 5.583], [12.514, 1.363, 7.373], [5.211, 11.971, 6.396], [5.824, 6.306, 10.089], [8.558, 1.629, 12.367], [1.234, 1.841, 0.813], [2.529, 4.651, 3.281], [8.016, 0.576, 6.412], [12.725, 10.502, 10.201], [4.17, 9.645, 0.937]]}}, "structure_relaxed_by_dft": {"cubic_cell_side_angstrom": 13.931, "positions_angstrom": {"Ge": [[7.705, 5.058, 6.659], [6.263, 13.316, 2.7], [1.762, 12.099, 12.928], [5.105, 11.426, 3.871], [11.347, 8.388, 6.021], [6.426, 3.926, 11.324], [9.981, 2.361, 6.891], [1.108, 7.962, 1.456], [7.885, 13.032, 12.748], [0.178, 7.227, 8.447], [10.456, 2.93, 4.498], [0.834, 9.053, 6.962], [8.739, 6.389, 2.572], [6.209, 6.971, 2.944], [4.121, 11.262, 12.763], [2.046, 9.777, 10.491], [3.286, 5.728, 5.944], [9.402, 11.702, 11.285], [8.145, 12.604, 1.236], [4.54, 3.032, 12.651], [10.077, 13.856, 2.045], [8.671, 8.564, 13.417], [8.784, 9.299, 11.0], [7.333, 8.451, 9.032], [1.821, 13.793, 11.105], [13.344, 4.413, 1.563], [6.307, 9.472, 2.684], [8.268, 10.188, 1.347], [4.873, 0.199, 0.882], [7.636, 2.369, 9.771], [8.645, 11.919, 4.911], [4.43, 3.185, 7.753], [11.612, 7.347, 8.509], [8.871, 4.224, 1.313], [7.901, 4.995, 13.01], [4.896, 4.921, 1.929], [11.112, 8.377, 10.727], [13.543, 11.063, 0.159], [7.186, 1.311, 3.989], [4.062, 0.86, 11.384], [9.064, 2.118, 2.645], [11.415, 3.842, 12.225], [11.778, 11.925, 12.218], [2.699, 13.626, 6.851], [12.205, 7.586, 12.866], [10.587, 7.456, 0.946], [3.417, 6.112, 8.669], [2.509, 13.533, 0.909], [9.31, 4.799, 9.555], [5.49, 13.239, 12.664]], "S": [[6.879, 7.031, 13.651], [11.101, 3.909, 0.653], [9.366, 12.989, 9.383], [1.405, 13.073, 5.087], [9.737, 5.733, 11.792], [2.096, 10.558, 8.17], [8.779, 6.716, 8.212], [13.009, 10.146, 6.167], [11.725, 0.197, 0.602], [12.387, 13.884, 11.134], [0.183, 8.879, 13.257], [5.841, 3.013, 4.499], [1.816, 7.37, 10.118], [2.745, 2.012, 6.471], [5.427, 2.376, 0.734], [2.934, 3.985, 9.429], [11.423, 5.009, 8.545]], "Sn": [[11.435, 11.985, 7.851], [3.559, 1.975, 3.954], [2.533, 11.992, 3.128], [0.126, 1.832, 11.886], [4.549, 9.469, 7.319], [0.749, 12.911, 8.707], [10.529, 1.338, 9.959], [4.48, 7.569, 12.449], [13.456, 0.257, 2.519], [13.719, 3.534, 8.882]], "Te": [[3.232, 5.156, 13.597], [9.796, 5.511, 4.874], [0.416, 10.183, 2.893], [11.118, 12.782, 4.236], [12.924, 6.798, 2.756], [2.672, 8.347, 5.171], [5.349, 0.868, 9.123], [13.007, 2.938, 3.885], [4.853, 10.157, 10.487], [9.274, 10.101, 6.912], [13.535, 5.44, 12.151], [10.705, 9.757, 2.245], [0.432, 5.361, 6.619], [6.066, 6.963, 5.636], [12.442, 1.286, 7.305], [5.132, 12.277, 6.399], [5.772, 6.245, 10.122], [8.578, 1.59, 12.347], [1.252, 1.922, 0.739], [2.612, 4.72, 3.389], [8.113, 0.376, 6.341], [12.676, 10.421, 10.093], [4.237, 9.69, 0.984]]}}, "run_times": ["melt and quench on a learned NEP in LAMMPS, and an anneal on PET-MAD-S 1.6, 6 runs (100 atoms): 841 to 1,203 s each on 4 vCPUs (AMD EPYC, Intel Xeon).", "r²SCAN+rVV10 relaxation in VASP, 6 runs (100 atoms): 459 to 1,252 s each on 16 vCPUs (AMD EPYC, Intel Xeon).", "r²SCAN response to a field in VASP, 3 runs (100 atoms): 1,696 to 3,795 s each on 16 vCPUs (AMD EPYC, Intel Xeon).", "r²SCAN+rVV10 force constants in VASP, 3 runs (100 atoms): 405 to 735 s each on 16 vCPUs (AMD EPYC, Intel Xeon).", "r²SCAN+rVV10 elastic constants in VASP, 6 runs (100 atoms): 809 to 1,361 s each on 16 vCPUs (AMD EPYC).", "HSE06 levels in VASP, 4 runs (100 atoms): 185 to 249 s each on 16 vCPUs (AMD EPYC, Intel Xeon).", "r²SCAN optical spectrum in VASP, 4 runs (100 atoms): 358 to 602 s each on 16 vCPUs (AMD EPYC, Intel Xeon).", "r²SCAN response to a field in VASP, with no result: 75 s on 16 vCPUs (Intel Xeon)."]}